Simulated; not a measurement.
{"formula": "Cd2OS", "space_group": "Cm", "property": "surface energy and band edges", "of": {"face": "(2 0 -1)", "terminations": ["S, with Cd at 0.56 Å beneath it as cut", "Cd, with S at 0.27 Å beneath it as cut"]}, "method": {"name": "r²SCAN on a slab", "program": "dft"}, "notes": ["The cut breaks 6.3 Cd–S (2.54 to 2.55 Å) and 3.2 Cd–O (2.22 Å) bonds per nm², for the two new faces together.", "The slab's two sides differ, so its energy and stress are their means, and any pair of numbers is in the order of the terminations.", "The slab is bare and stoichiometric. A learned potential (PET-OMat) chose its cut.", "The remaining notes are on the crystal's structure and ground state.", "The gap of an oxide of Zn, Cd, In or tetravalent Sn in r²SCAN is often half the real one."], "caution": "Some of these results are doubtful; see the notes after them.", "structure": {"cell": {"a": 12.881, "b": 3.899, "c": 6.564, "beta": 102.65}, "sites": [["Cd", "2a", 0, 0, 0], ["Cd", "2a", 0.2127, 0, 0.697], ["Cd", "2a", 0.4479, 0, 0.4121], ["Cd", "2a", 0.7349, 0, 0.1439], ["O", "2a", 0.1714, 0, 0.003], ["O", "2a", 0.9079, 0, 0.2484], ["S", "2a", 0.4148, 0, 0.7768], ["S", "2a", 0.6493, 0, 0.4601]], "relaxed_in": "r²SCAN", "starting_structure": "a calculated one from the Alexandria database", "slab": {"atoms": 32, "thickness_A": 20.3, "surface_cell": {"a": 3.9, "b": 8.36, "gamma": 76.5}}}, "values": {"mean_surface_energy_J_per_m2": null, "ionisation_energy_eV": null, "electron_affinity_eV": null}, "ground_state": {"method": "r²SCAN", "program": "dft", "energy_above_hull_meV_per_atom": 82, "magnetic_order": "none"}, "notes_on_the_results": {"notes": ["As cut, the slab seems to have an electric field inside, from a polar cut or from charge that passes between its sides, and it wasn't relaxed. Another termination of this face needn't have one. Such a field tilts a slab's levels, and makes its energy depend on its thickness. So its figures are unreliable, and none is given as a value.", "The remaining notes are on the crystal's structure and ground state.", "Another structure of this formula, one from Alexandria in space group I-42d, lies 10 meV per atom below the crystal."], "on_the_method": {"known_error": "None applies, since it gives no value."}}, "run_times": {"this_property": ["The learned potential PET-OMat, first guess at the structure, which DFT may not use (8 atoms): 9 s on 4 vCPUs (AMD EPYC).", "The learned potential PET-OMat, screening and relaxations of candidate slabs, 5 runs (at most 128 atoms): from 33 s (1 face) to 3.4 min (14 faces) on 16 vCPUs (AMD EPYC), summing to 7.4 min.", "r²SCAN relaxation in a fixed cell, 7 runs (cell with vacuum): from 52 s (48 atoms, 8 k-points, 5 steps) to 3.6 min (72 atoms, 20 k-points, 7 steps) on 16 vCPUs, summing to 11 min.", "r²SCAN single point, 30 runs: from 9 s (8 atoms, 288 k-points) to 7.7 min (80 atoms, 45 k-points, cell with vacuum) on 16 vCPUs, summing to 53 min.", "r²SCAN single point, 3 runs (8 atoms): from 26 s (270 k-points) to 47 s (250 k-points) on 4 vCPUs (Intel Xeon), summing to 1.8 min.", "r²SCAN single point with band energies, 3 runs (72 atoms, cell with vacuum): from 4.0 min (16 k-points, bands at 15 k-points) to 8.4 min (42 k-points, bands at 15 k-points) on 16 vCPUs (Intel Xeon), summing to 17 min.", "r²SCAN single point with band energies, 2 runs (8 atoms, bands at 1 k-point): 13 s (96 k-points) and 15 s (128 k-points) on 4 vCPUs (Intel Xeon).", "HSE06 single point, 4 runs: from 21 s (8 atoms, 96 k-points) to 7.2 min (48 atoms, 6 k-points, cell with vacuum) on 16 vCPUs, summing to 12 min.", "Together these used 27 vCPU-hours.", "These runs were for 8 cuts of its faces together."]}}